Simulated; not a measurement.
{"formula": "Ba3SrO4", "space_group": "Cmmm", "property": "point defect", "of": {"defect": "interstitial Ba"}, "method": {"name": "HSE06 supercell at one k-point, with the atoms held where r²SCAN left them after a search in PBEsol, and corrected for its size", "program": "VASP 6.6.1, with our DFT code for the band gap and the permittivities, and pydefect 0.10.1 for the correction"}, "notes": ["Charges from +2 to 0 were calculated, in a supercell of 48 atoms whose images lie 10.2 Å apart. There, at one mean-value k-point, away from Γ, VASP relaxed seven defect structures with PBEsol, and then, with r²SCAN, the best at each charge that the defect held. A relaxation stops, often at its first step in the second functional, once it is predicted to gain under 4 meV more in the first or 8 meV in the second, and that gain is counted. One that runs out of steps may have up to 50 meV left. The size correction (after Kumagai and Oba) uses a static permittivity of 49 to 64 by axis.", "Only its likeliest places were calculated, so a lower one may have been missed. Only the nearest neighbours are listed, so longer bonds may be left out.", "The remaining notes are on the crystal's structure and ground state.", "The gap in r²SCAN is typically 20 to 30% too narrow, by our tests."], "caution": "Some of these results are doubtful; see the notes after them.", "structure": {"cell": {"a": 7.719, "b": 10.903, "c": 3.853}, "sites": [["Ba", "2a", 0, 0, 0], ["Ba", "4f", 0.25, 0.25, 0.5], ["Sr", "2b", 0.5, 0, 0], ["O", "4h", 0.2595, 0, 0.5], ["O", "4i", 0, 0.2559, 0]], "relaxed_in": "r²SCAN", "starting_structure": "a calculated one from the Alexandria database"}, "values": {"host_band_gap_eV": 3.4, "stable_charges": [2, 1, 0], "further_charges_may_be_stable": true, "transition_levels": [{"charges": "+2/+1", "above_valence_band_eV": 3.4, "below_conduction_band_eV": 0.0, "kind": "shallow donor"}, {"charges": "+1/0", "above_valence_band_eV": 3.4, "below_conduction_band_eV": 0.0, "kind": "shallow donor"}]}, "ground_state": {"method": "r²SCAN", "program": "our DFT code", "energy_above_hull_meV_per_atom": 24, "magnetic_order": "none"}, "notes_on_the_results": {"notes": ["VASP then ran HSE06 on two of the defect's structures and on the perfect cell, with the atoms held. Those are the states that were stable in r²SCAN or might become so, and the hybrid hasn't tested any other charge. The valence-band top is the perfect cell's highest level, moved by r²SCAN's step from its k-point to the true top, and the gap of 3.4 eV is HSE06's by our DFT code.", "As the Fermi level rises through the gap, the defect's charge goes from +2 to +1, then 0. (+2/+1) is shallow: no deeper state of its electron was found, and a hydrogen-like model with a calculated band mass of 0.5 free-electron masses binds it by under 0.01 eV. (+1/0) is shallow: no deeper state of its electron was found, and a hydrogen-like model with a calculated band mass of 0.5 free-electron masses binds it by under 0.01 eV. No negative state was found to be stable in the gap.", "Counting from the valence-band top, the study from r²SCAN's energies, in the same gap, has (+2/+1) shallow, under 0.01 eV from the conduction-band bottom by a hydrogen-like model; (+1/0) shallow, under 0.01 eV from the conduction-band bottom by a hydrogen-like model.", "At a charge of +2, it has 4 O at 2.44 Å, and 2 Sr atoms have moved 0.8 Å away from it.", "In HSE06 some of the charge is in a band at a charge of +1, so that state is left out.", "No run was made at a negative charge, since the search stops where PBEsol shows no level of the defect's own for more electrons, so such a state isn't ruled out.", "These further numbers aren't settled. A state at a charge of +1 isn't counted, since some of the charge is in a band. If it is counted, then by HSE06's own states, at +2 and +1, (+2/+1) lies 0.00 eV inside the conduction band. The energy of so spread an electron depends on the cell. At its one k-point, the perfect crystal's lowest empty level lies 0.34 eV above the conduction-band bottom, and the electron gains up to 0.13 eV by exchange with itself.", "A shallow level's depth isn't the hybrid's own, since the model takes its mass and permittivity from the study in r²SCAN. HSE06 often makes so wide a gap too narrow, by a few tenths of an eV or, in the widest, by over 2 eV, so levels may lie further from one edge or both than is given, and one just inside the true gap may be missed."], "on_the_method": {"known_error": "This sort of defect wasn't checked systematically, but donors' levels deeper than 0.1 eV were 0.3 eV from measured ones on average, and anion vacancies' 0.5 eV."}}, "run_times": {"this_property": ["Our DFT code, r²SCAN single point (8 atoms, 54 k-points): 5 s on 4 vCPUs (AMD EPYC).", "Our DFT code, HSE06 single point with band energies (8 atoms, 54 k-points, bands at 1 k-point): 27 s on 16 vCPUs (AMD EPYC).", "Our DFT code, r²SCAN single point with band energies (8 atoms, 128 k-points, bands at 4 k-points): 7 s on 4 vCPUs (AMD EPYC).", "Our DFT code, r²SCAN DFPT Γ-point phonons, permittivity and Born charges with their ground state (8 atoms, 96 k-points, further k-points of its own for the field's response): 20 s on 16 vCPUs (AMD EPYC).", "pydefect, finite-size charge corrections, 9 runs: 2 s each on 4 vCPUs (AMD EPYC), summing to 18 s.", "Its runs, timed or not, include those on the perfect crystal, and the semilocal search for the defect's structures."]}}